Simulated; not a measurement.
{"formula": "ZnHfO3", "space_group": "R-3c", "property": "refractive index and optical absorption", "method": {"name": "r²SCAN by independent particles, moved to HSE06's gap, without excitons, local fields, phonons or spin–orbit coupling", "program": "dft", "known_error": "In our tests on 54 crystals with direct gaps over 1.2 eV, it missed the refractive index measured below the gap by 3% on average, while Abbe numbers were about a quarter too high, and absorption near the edge was often only half the measured."}, "notes": ["The remaining notes are on the crystal's structure and ground state.", "The gap in r²SCAN is typically 20 to 30% too narrow, by our tests."], "values": {"refractive_index_at_long_wavelengths": 2.01, "electronic_permittivity": 4.03, "refractive_index_at_589_nm": 2.04, "refractive_index_at_589_nm_by_polarisation": {"across c": 2.05, "along c": 2.02}, "birefringence_at_long_wavelengths": 0.036, "birefringence_at_589_nm": 0.038, "abbe_number": 42, "onset_of_direct_absorption_at_1_per_μm_eV": 5.29, "onset_above_band_gap_eV": 0.04, "onset_of_direct_absorption_at_10_per_μm_eV": 6.14, "direct_absorption_at_589_nm_per_μm": 0, "efficiency_of_an_ideal_solar_cell_0.5_μm_thick_by_direct_absorption_percent": 0.0}, "structure": {"cell": {"a": 5.321, "c": 14.444}, "sites": [["Zn", "6a", 0, 0, 0.25], ["Hf", "6b", 0, 0, 0], ["O", "18e", 0.3599, 0, 0.25]], "relaxed_in": "r²SCAN", "starting_structure": "a calculated one from the Open Quantum Materials Database"}, "ground_state": {"method": "r²SCAN", "program": "dft", "energy_above_hull_meV_per_atom": 79, "magnetic_order": "none"}, "notes_on_the_results": {"notes": ["Every transition is moved up by 1.14 eV, which makes the least direct gap 5.27 eV, as in HSE06. The band gap in HSE06 is 5.25 eV, and without phonons nothing is absorbed between the two.", "The transition across r²SCAN's least direct gap, at Γ, is allowed: its Kane energy 2|p|²/m is 5.40 eV, as a mean over polarisations (8.1 across c and 0.00 along c). That is summed over the 2 transitions within about 0.03 eV of the lowest.", "Some polarisation reaches 1 per μm at 5.28 eV, and at 5.47 eV all of them do, a spread of 0.20 eV. By axis, it is first reached at 5.28 eV across c and 5.47 eV along c.", "Up to 12 eV, the mean ε₂, smoothed, has peaks of 7.7 at 7.9 eV and 3.7 at 10.2 eV.", "The onsets share the error of HSE06's gap. In our tests on crystals other than halides to which it gave 4 to 6 eV, HSE06 missed 14 measured band gaps by 0.4 eV on average, nearly always too narrow, and 28 edges of absorption by as much, either way."]}, "run_times": {"this_property": ["HSE06 single point with band energies (10 atoms, 50 k-points, bands at 3 k-points): 7 s on 16 vCPUs (AMD EPYC).", "r²SCAN single point with independent-particle optics, 2 runs (10 atoms, 162 k-points): 9 s (1 k-point for the optics, 27 empty bands) and 7.6 min (38 empty bands) on 4 vCPUs (AMD EPYC).", "Together these used 33 vCPU-minutes."]}}